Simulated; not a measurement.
{"reaction": "[RuF₆]²⁻ + e⁻ ⇌ [RuF₆]³⁻", "what": "Reduction of Ru(IV) with 6 × fluoride, at a net charge of −2, to Ru(III), with no proton", "ligand": {"name": "fluoride", "as_a_neutral_molecule": "HF", "SMILES_without_its_movable_protons,_and_with_its_donors_numbered": "[F-:1]"}, "about": "An equilibrium in water at 25 °C and infinite dilution, of the sort that decides what wet etches, cleans and polishes dissolve and keep in solution. A complex here has one central atom, and is given in its lowest form found, with whatever number of bound waters that has. Ions and ligands are crossed to fill series, so many of these species would really precipitate, polymerise or react further, or form too slowly to be seen, and none of that is considered.", "series": ["Reduction of M(IV) with 6 × fluoride, at a net charge of −2, to M(III), with no proton", "Reduction of Ru(IV) with 6 × L, at a net charge of −2, to Ru(III), with no proton", "Reduction of Ru(IV) with n × fluoride, at a net charge of −2, to Ru(III), with no proton", "Reduction of Ru(IV) with 6 × fluoride, at a net charge of q, to Ru(III), with no proton"], "method": {"solvent": "There are two models of the water, both inside a continuum. The fuller one gives each solute 12 explicit outer waters, beyond any that are bound to its centre. The other has no outer waters. The continuum has no hydrogen bonds, and hydrates small or highly charged ions too weakly, so without outer waters a reaction that neutralises charge is often too favourable by many powers of ten.", "structures": "The learned potential OrbMol-v2, with a cheap continuum and corrections from DFT, searched the number of bound waters, the donors, the protons' places, the shape and the conformation. The lowest forms were then relaxed in B3LYP-D4 by PySCF, in C-PCM water with SMD's radii, with def2-SVP on H to F, def2-TZVP on heavier atoms (less the main groups' f functions), and diffuse functions on N, chalcogens and halogens. They were ranked by their free energy in ωB97M-V, the main method, less 8 kJ/mol for each bound water, which is our estimate of its gain from outer waters. The lowest was given outer waters, as were any close second and any likely form with one or two more bound waters, which may last only among outer ones. The lowest of those was then taken, by that method and the potential's vibrations, or by DFT's own where those were in doubt. It's used in every method. The model with no outer waters uses the form from which that cluster was begun, which needn't be its own lowest. Except under its clusters, a species is described below as it is with no outer waters.", "outer_waters": "The learned potential searched about 250 arrangements of the outer waters on that form, and B3LYP-D4 relaxed the whole of the likeliest cluster in which the solute keeps its protons and ligands. Its vibrations are from one-sided differences of DFT's forces, less the potential's estimate of their anharmonic error. A solute X has the chemical potential of X(H₂O)₁₂, less that of (H₂O)₁₂ at a twelfth of the liquid's concentration. One minimum so stands for the liquid's many arrangements. Bound waters may come off as it relaxes, which leaves more than 12 outer ones, and those further ones are subtracted at water's own chemical potential. The solute's conformation isn't searched again among the waters, so it may keep an inner hydrogen bond that they would really open. A free ligand, or an ion with only water's ligands, usually has the mean of two or three independent searches. Any CCSD(T) value with outer waters is ωB97M-V's, plus what CCSD(T) changes in the reaction without them, in which each proton is for this counted as H₃O⁺ less H₂O. There is none if a species has another form among the waters.", "free_energies": "All methods share the terms for nuclear motion: a rigid rotor with B3LYP-D4's unscaled harmonic vibrations, from differences of its forces, with Grimme's free-rotor entropy for modes under about 100 cm⁻¹. Small imaginary wavenumbers, which waters' nearly free turns often give, count as real. The terms include the spin's multiplicity and the symmetry number, which for a complex and its clusters is that of its donors on the nearest ideal polyhedron, halved if it's chiral and its ligand isn't. A linear complex has the whole molecule's, if that is larger. Other forms, conformers and orbital degeneracy aren't counted. Solutes are at 1 mol/L, and water is the pure liquid.", "stand_ins": "So it searched again, with a closed-shell element standing in for the centre, for the forms and outer waters of [RuF₆]²⁻, and for the forms and outer waters of [RuF₆]³⁻. DFT relaxed both results with the real element, and the second was taken if it was clearly lower or a new form.", "energies": "Final energies are single points by PySCF, in the def2-TZVPD basis with density fitting, in SMD's continuum of water at 25 °C, with SMD18's radii for Br and I and at least 2 Å for each metal. Elements past Kr have def2's scalar-relativistic core potentials, and there is no other relativity, no spin–orbit coupling and no counterpoise correction. The second continuum is C-PCM, with 1.2 times the van der Waals radii (1.32 Å for H, and at least 2.4 Å for metals) and no surface tensions. The values in a vacuum are on the same structures. There most ions with two or more negative charges don't bind their last electrons, which only the basis holds in. Open shells are unrestricted. Several fillings of the centre's open shell were tried where its levels lie close.", "water": "With outer waters, a water molecule's chemical potential is the step from (H₂O)₁₂ to (H₂O)₁₃, by the means of about 16 searches of each. Without them, it's that of one molecule in the continuum, at 55.34 mol/L.", "protons": "With outer waters, the proton's chemical potential is calculated, as the step from (H₂O)₁₂ to H⁺(H₂O)₁₂. Without them it isn't calculated: its hydration free energy is −1112.5 kJ/mol, which Tissandier and colleagues derived from measurements (as given by Kelly, Cramer and Truhlar, J. Phys. Chem. B 111, 408).", "electrons": "The electron is at the standard hydrogen electrode, with H₂ gas at 1 bar calculated in the same method.", "properties": "Charges, spins and Wiberg's bond orders are of ωB97M-V's orbitals in SMD, in intrinsic atomic orbitals that are built on the free atoms' Hartree–Fock orbitals. The frontier levels are that calculation's too, where the lowest empty one is often a diffuse state, and the dipole is about the centre of mass.", "tests": "Of 464 species that were searched again with twice the starts, 13 came out over 14 kJ/mol lower with outer waters, which is 2.5 powers of ten in a constant, and 13 as much higher. The largest fall was 25 kJ/mol. Of 925 searches of outer waters on ions that had several, 1 ended over 25 kJ/mol above their middle one, or the lower of two. Such a stray is left out, but wouldn't be noticed in a complex with a ligand, which nearly always has only one. In 189 reactions with no outer waters, ωB97M-V/def2-QZVPPD was 2.9 kJ/mol from the main method on average (4.2% of their free energies' mean size). In 189 reactions with no outer waters, ωB97M-V by Psi4 was 0.9 kJ/mol from the main method on average (1.3% of their free energies' mean size).", "runs": "The runs below include those on rival forms, whose warnings needn't apply to the forms that are used."}, "results": [{"model": "with 12 outer waters", "equation": "[RuF₆]²⁻ + e⁻ ⇌ [RuF₆]³⁻", "known_error": "Against 76 potentials that were measured, or follow from measured constants, ωB97M-V's values with 12 outer waters were 0.20 V off on average (34% of their mean size), with a mean error of +0.12. The other methods' average misses were: PBE0-D3(BJ) 0.19, r²SCAN-D4 0.31, CCSD(T) 0.08 (on 12). Between like-charged cases that differ only in the ion or the ligand, the 104 changes were off by 35% of their measured mean size, and 96% of the 83 of 0.2 V or more had the right sign. Within one oxidation state, the 46 changes were off by 14% of their measured mean size, and 100% of the 35 of 0.2 V or more had the right sign. The check of ωB97M-V, whose marks were 0.3 V, 50% and 85%, was passed. Too few have this case's charges or this ion or this ligand to give an error for those.", "scatter": "Independent searches of one solute's outer waters scatter by about 6 kJ/mol, which here is a standard deviation of about 0.08 in the value.", "standard potential against the hydrogen electrode, in V": {"ωB97M-V": 0.67, "PBE0-D3(BJ)": 0.3, "r²SCAN-D4": -0.07}, "agreement": "The 3 methods differ in sign, and span 0.74, or 110% of ωB97M-V's value. They share the structures and the model of the water, whose errors aren't in that spread."}, {"model": "with no outer waters", "equation": "[RuF₆]²⁻ + e⁻ ⇌ [RuF₆]³⁻", "known_error": "Against 76 potentials that were measured, or follow from measured constants, ωB97M-V's values with no outer waters were 0.47 V off on average (83% of their mean size), with a mean error of +0.43. The other methods' average misses were: PBE0-D3(BJ) 0.36, r²SCAN-D4 0.27, LC-ωPBE-D3(BJ) 0.44, CCSD(T) 0.29 (on 12). Between like-charged cases that differ only in the ion or the ligand, the 104 changes were off by 29% of their measured mean size, and 99% of the 83 of 0.2 V or more had the right sign. Within one oxidation state, the 46 changes were off by 18% of their measured mean size, and 100% of the 35 of 0.2 V or more had the right sign. The check of ωB97M-V, whose marks were 0.3 V, 50% and 85%, was missed. Too few have this case's charges or this ion or this ligand to give an error for those.", "standard potential against the hydrogen electrode, in V": {"ωB97M-V": -0.12, "PBE0-D3(BJ)": -0.65, "r²SCAN-D4": -1.07, "LC-ωPBE-D3(BJ)": -0.43}, "agreement": "The 4 methods agree in sign, and span 0.95, or 792% of ωB97M-V's value. They share the structures and the model of the water, whose errors aren't in that spread.", "in_another_continuum": {"ωB97M-V in C-PCM": -0.24}}], "free_energy's_parts_kJ_per_mol, with H₂ as the reductant": {"ωB97M-V energy in a vacuum": 2198.7, "ωB97M-V SMD solvation": -1050.9, "the protons' cited hydration": -1112.5, "B3LYP-D4 nuclear motion, with spin and symmetry": -24.1, "total with no outer waters": 11.2, "ωB97M-V change to the model with outer waters": -75.4, "total with 12 outer waters": -64.2}, "species": [{"species": "[RuF₆]²⁻", "spin": "triplet", "spins_tried": ["triplet", "singlet"], "ωB97M-V_⟨S²⟩": 2.008, "coordination_number": 6, "shape": "octahedral", "bonds_to_the_centre": [{"donor": "F", "B3LYP-D4_lengths_Å": [1.903, 1.903, 1.96, 1.96, 1.96, 1.96], "ωB97M-V_bond_orders": [0.56, 0.56, 0.46, 0.46, 0.46, 0.46]}], "ωB97M-V_charges_e": {"Ru": 1.93, "F, on average": -0.66}, "ωB97M-V_spin_on_the_centre": 1.7, "ωB97M-V_levels_eV": {"highest filled": -9.065, "lowest empty": -0.777}, "ωB97M-V_dipole_D": 0.0, "ωB97M-V_SMD_solvation_energy_kJ_per_mol": -840.0, "B3LYP-D4_zero_point_energy_kJ_per_mol": 30.2, "B3LYP-D4_symmetric_stretch_of_the_bonds_to_the_centre_cm⁻¹": 571, "symmetry_number": 24, "searched": {"relaxations by the learned potential": 704, "constitutions ranked by DFT": 5, "forms that DFT began to relax": 9}, "B3LYP-D4_harmonic_wavenumbers_cm⁻¹": "175 186 188 192 202 204 236 268 269 489 496 512 513 547 571", "B3LYP-D4_atoms_Å": "Ru 0.000 0.000 0.000; F 1.948 0.104 -0.187; F -1.948 -0.104 0.187; F 0.192 -0.110 1.948; F -0.092 1.897 0.115; F -0.192 0.109 -1.948; F 0.092 -1.897 -0.115", "its_clusters_with_outer_waters": [{"hydrogen_bonds_given_to_the_outer_waters": 0, "hydrogen_bonds_taken_from_them": 6, "ωB97M-V_charge_on_them_e": -0.3, "B3LYP-D4_bonds_to_the_centre_Å": {"F": [1.884, 1.895, 1.956, 1.958, 1.965, 1.972]}, "ωB97M-V_chemical_potential_less_that_with_no_outer_waters_kJ_per_mol": -17.2}], "the_first_cluster's_B3LYP-D4_atoms_Å": "Ru 0.000 0.000 0.000; F 1.337 1.389 0.380; F -1.346 -1.378 -0.348; F -1.130 0.781 1.306; F -0.825 1.151 -1.372; F 1.132 -0.754 -1.304; F 0.809 -1.143 1.365; O -0.102 -1.269 3.899; H 0.315 -0.493 4.353; H 0.226 -1.230 2.974; O -0.549 2.922 4.228; H -1.454 2.538 4.181; H -0.286 3.127 3.302; O -3.215 2.618 1.563; H -3.282 2.391 2.520; H -2.393 2.167 1.293; O -2.835 -0.883 3.800; H -3.104 -1.090 2.871; H -1.860 -1.037 3.828; O -1.044 3.859 -0.809; H -0.608 3.886 0.068; H -0.979 2.918 -1.062; O 0.371 3.552 1.661; H 1.088 4.199 1.756; H 0.791 2.761 1.251; O -3.079 1.759 4.166; H -3.025 0.766 4.066; H -3.715 1.929 4.876; O -3.449 0.779 -2.179; H -3.973 0.816 -1.350; H -2.521 0.877 -1.886; O 1.038 0.909 5.087; H 0.980 0.894 6.054; H 0.463 1.670 4.803; O -3.608 -1.448 1.201; H -2.797 -1.448 0.650; H -4.112 -0.661 0.890; O 0.574 -3.650 5.096; H -0.151 -3.841 5.710; H 0.324 -2.791 4.675; O -4.823 0.873 0.275; H -4.328 1.577 0.774; H -5.764 1.091 0.358"}, {"species": "[RuF₆]³⁻", "spin": "doublet", "spins_tried": ["doublet", "quartet"], "ωB97M-V_⟨S²⟩": 0.754, "coordination_number": 6, "shape": "octahedral", "bonds_to_the_centre": [{"donor": "F", "B3LYP-D4_lengths_Å": [2.031, 2.032, 2.033, 2.033, 2.034, 2.034], "ωB97M-V_bond_orders": [0.38, 0.37, 0.37, 0.37, 0.37, 0.37]}], "ωB97M-V_charges_e": {"Ru": 1.56, "F, on average": -0.76}, "ωB97M-V_spin_on_the_centre": 0.92, "ωB97M-V_levels_eV": {"highest filled": -7.393, "lowest empty": 1.134}, "ωB97M-V_dipole_D": 0.0, "ωB97M-V_SMD_solvation_energy_kJ_per_mol": -1890.9, "B3LYP-D4_zero_point_energy_kJ_per_mol": 24.2, "B3LYP-D4_symmetric_stretch_of_the_bonds_to_the_centre_cm⁻¹": 474, "symmetry_number": 24, "searched": {"relaxations by the learned potential": 1408, "constitutions ranked by DFT": 8, "forms that DFT began to relax": 12}, "B3LYP-D4_harmonic_wavenumbers_cm⁻¹": "170 175 180 180 186 204 229 234 239 242 252 421 429 431 474", "B3LYP-D4_atoms_Å": "Ru 0.000 0.000 0.000; F 0.788 -1.691 0.804; F -0.075 0.846 1.848; F -1.874 -0.744 0.260; F -0.788 1.691 -0.804; F 1.874 0.745 -0.260; F 0.075 -0.846 -1.848", "its_clusters_with_outer_waters": [{"hydrogen_bonds_given_to_the_outer_waters": 0, "hydrogen_bonds_taken_from_them": 12, "ωB97M-V_charge_on_them_e": -0.76, "B3LYP-D4_bonds_to_the_centre_Å": {"F": [2.013, 2.016, 2.02, 2.025, 2.026, 2.032]}, "ωB97M-V_chemical_potential_less_that_with_no_outer_waters_kJ_per_mol": -99.6}], "the_first_cluster's_B3LYP-D4_atoms_Å": "Ru 0.000 0.000 0.000; F 0.768 -1.743 0.653; F -0.217 0.608 1.927; F -1.841 -0.845 -0.001; F -0.804 1.734 -0.653; F 1.845 0.813 -0.014; F 0.249 -0.592 -1.921; O 2.329 -1.957 -2.821; H 1.529 -1.468 -2.505; H 2.405 -1.728 -3.759; O 0.033 4.128 0.349; H -0.337 3.978 1.243; H -0.215 3.298 -0.118; O 0.044 -4.002 -0.657; H 0.334 -3.190 -0.186; H -0.860 -3.778 -0.959; O -1.102 3.004 2.656; H -1.114 3.078 3.622; H -0.736 2.108 2.453; O 2.625 3.215 0.913; H 1.775 3.679 0.740; H 2.417 2.300 0.622; O -2.256 -0.341 3.472; H -1.465 -0.058 2.965; H -2.982 -0.197 2.827; O 3.393 -2.252 1.074; H 2.427 -2.091 1.001; H 3.753 -1.696 0.348; O -3.984 0.126 1.272; H -3.261 -0.313 0.769; H -3.793 1.079 1.107; O -2.484 -2.965 -1.419; H -2.306 -2.177 -0.846; H -3.326 -3.331 -1.109; O -1.730 -1.314 -3.599; H -1.002 -0.978 -3.030; H -2.164 -1.966 -3.014; O 3.938 -0.495 -1.071; H 3.492 -1.031 -1.767; H 3.202 0.048 -0.705; O -3.033 2.662 0.647; H -2.315 2.310 0.076; H -2.546 2.897 1.465"}], "run_times": ["a search by a learned potential (OrbMol-v2, with a cheap continuum), with single points and forces by B3LYP-D4 in C-PCM water in PySCF, 6 runs (7 to 10 atoms): 53 to 86 s each on 8 vCPUs (AMD EPYC, Intel Xeon).", "relaxation of the likeliest forms by B3LYP-D4 in C-PCM water, in PySCF, 8 runs (7 to 10 atoms): 56 to 264 s each on 8 vCPUs (AMD EPYC, Intel Xeon).", "a search by a learned potential (OrbMol-v2, with a cheap continuum and a closed-shell stand-in for the centre), with single points and forces by B3LYP-D4 in C-PCM water in PySCF, 4 runs (7 atoms): 57 to 83 s each on 8 vCPUs (AMD EPYC).", "relaxation of the likeliest forms by B3LYP-D4 in C-PCM water, in PySCF, 3 runs (3 to 7 atoms): 17 to 64 s each on 4 vCPUs (AMD EPYC).", "a search by a learned potential (OrbMol-v2, with a cheap continuum), with single points by B3LYP-D4 in C-PCM water in PySCF, 3 runs (3 to 7 atoms): 18 to 81 s each on 8 vCPUs (AMD EPYC).", "vibrations by B3LYP-D4 in C-PCM water, in PySCF, 4 runs (2 to 7 atoms): 5 to 140 s each on 4 vCPUs (AMD EPYC, Intel Xeon).", "def2-TZVPD single points in PySCF, in four functionals in SMD water, and in ωB97M-V also in C-PCM and a vacuum, 9 runs (2 to 7 atoms): 5 to 374 s each on 4 vCPUs (AMD EPYC).", "a search of outer waters by a learned potential (OrbMol-v2, with a cheap continuum), 2 runs (43 atoms): 367 to 798 s each on 32 vCPUs (AMD EPYC, Intel Xeon).", "relaxation with outer waters by B3LYP-D4 in C-PCM water, in PySCF, 4 runs (43 atoms): 1,384 to 3,863 s each on 16 vCPUs (AMD EPYC, Intel Xeon).", "a search of outer waters by a learned potential (OrbMol-v2, with a cheap continuum), with a closed-shell stand-in for the centre, 2 runs (43 atoms): 942 to 1,144 s each on 32 vCPUs (AMD EPYC).", "vibrations with outer waters by B3LYP-D4 in C-PCM water, in PySCF, 4 runs (43 atoms): 1,083 to 1,663 s each on 32 vCPUs (AMD EPYC, Intel Xeon).", "def2-TZVPD single points in PySCF, in three functionals in SMD water, 2 runs (43 atoms): 929 to 966 s each on 16 vCPUs (Intel Xeon).", "relaxation by B3LYP-D4 in C-PCM water, in PySCF (2 atoms): 17 s on 4 vCPUs (AMD EPYC)."]}